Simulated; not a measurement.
{"material": "amorphous Si₈₉La₁₁ oxynitride with 65% N", "nominal_atomic_percent": {"La": 4.46, "N": 38.66, "O": 20.82, "Si": 36.06}, "how_its_cells_were_made": "The learned potential PET-MAD-S 1.6 cooled 6 melts of about 100 atoms (starting temperature 3700 to 4300 K) at 81 to 95 K/ps, with its pressure corrected to DFT's, to 45% of their starting temperature, and then to 300 K in a few ps. VASP, in r²SCAN+rVV10 without spin, then relaxed each glass's atoms and volume at 0 K. Springs kept the hot anions from pairing. So fast a quench leaves more disorder than a real glass has, and the composition may really crystallise or unmix.", "cell": "Number 6 of 6. One cell's values scatter about the glass's.", "atoms_in_the_cell": {"La": 5, "N": 39, "O": 21, "Si": 36}, "structure": {"method": "A learned potential's quench, last relaxed in r²SCAN+rVV10 by our DFT code.", "cubic_cell_side_angstrom": 10.689, "positions_angstrom": {"La": [[9.7, 7.47, 3.49], [6.03, 7.91, 9.13], [10.09, 7.53, 10.58], [8.67, 3.29, 4.94], [0.22, 0.74, 0.32]], "N": [[5.17, 5.0, 10.39], [3.19, 6.9, 0.94], [1.75, 9.67, 7.19], [5.28, 8.28, 6.97], [8.46, 0.65, 9.04], [4.93, 1.96, 5.86], [6.8, 4.48, 6.66], [9.2, 6.04, 7.27], [4.9, 5.42, 2.5], [4.37, 0.21, 3.59], [0.87, 9.55, 4.52], [6.53, 3.24, 1.58], [8.66, 1.05, 1.13], [3.81, 6.19, 7.9], [2.39, 4.74, 9.23], [6.99, 4.6, 4.05], [8.12, 9.01, 7.23], [8.86, 3.62, 8.43], [4.31, 8.01, 3.56], [4.57, 3.32, 8.18], [2.47, 1.72, 7.61], [6.66, 9.3, 2.62], [6.3, 0.61, 0.53], [1.14, 7.24, 8.39], [6.99, 1.31, 3.51], [10.23, 0.38, 6.67], [0.12, 3.03, 10.43], [1.74, 9.21, 10.23], [8.88, 9.74, 4.36], [2.48, 5.75, 3.64], [7.77, 9.05, 10.6], [7.46, 7.19, 5.54], [10.51, 7.66, 5.95], [1.98, 1.3, 5.33], [1.57, 0.95, 2.66], [1.35, 5.24, 6.45], [4.85, 6.03, 5.29], [6.25, 9.88, 5.01], [2.58, 9.45, 2.07]], "O": [[8.36, 7.26, 1.72], [10.24, 1.39, 4.23], [4.39, 9.31, 0.06], [3.15, 3.75, 5.51], [1.98, 4.45, 1.21], [2.7, 7.62, 5.87], [6.72, 2.76, 9.64], [2.67, 2.45, 10.2], [0.61, 6.7, 1.86], [5.93, 7.31, 0.84], [7.1, 2.01, 7.19], [4.44, 0.76, 9.24], [10.54, 9.45, 1.94], [10.37, 5.51, 9.86], [8.23, 4.48, 0.14], [1.02, 3.5, 4.06], [3.78, 0.99, 1.08], [9.91, 5.28, 4.82], [10.33, 9.48, 8.85], [7.21, 6.03, 8.86], [4.81, 2.89, 3.46]], "Si": [[1.12, 1.88, 4.0], [4.14, 6.4, 3.75], [5.78, 3.0, 6.95], [9.61, 4.12, 9.97], [2.02, 5.92, 1.92], [7.88, 2.22, 8.62], [1.13, 9.83, 2.83], [6.66, 3.98, 0.05], [3.52, 2.06, 8.87], [3.21, 2.25, 6.09], [1.96, 4.65, 4.88], [4.12, 4.83, 8.96], [7.13, 1.62, 1.73], [2.92, 8.63, 0.61], [8.84, 7.56, 6.57], [7.43, 10.28, 3.81], [10.53, 5.92, 6.21], [2.04, 5.91, 8.02], [1.66, 3.77, 10.43], [1.4, 0.61, 6.81], [4.76, 0.24, 0.06], [3.19, 0.33, 2.4], [9.22, 10.25, 7.88], [7.97, 5.03, 7.87], [1.29, 8.85, 8.66], [6.65, 8.69, 6.11], [4.18, 7.11, 6.48], [5.82, 4.06, 2.91], [1.37, 8.56, 5.9], [7.82, 0.06, 10.65], [5.32, 1.52, 4.19], [5.2, 9.33, 3.68], [6.51, 5.64, 5.33], [4.76, 6.15, 0.99], [10.13, 10.57, 4.98], [7.17, 8.29, 1.36]]}}, "density": {"method": "The volume that VASP's r²SCAN+rVV10 gave after the learned potential's quench.", "known_error": "It was 4% from the measured density (root mean square) in 45 oxide glasses and dense films.", "g_per_cm3": 3.52}, "thermal_conductivity": {"method": "Calculated by the harmonic theory of Allen and Feldman, in r²SCAN+rVV10 without spin, by our plane-wave PAW DFT code. That relaxed the cell's atoms again at its volume, to 0.003 eV/Å, and found its force constants by perturbation theory, at 500 eV and Γ. They were interpolated to 4×4×4 wavevectors, with the long-ranged forces of the Born charges. A mode's diffusivity sums its couplings to the others by the heat flux, and we gave that sum's delta function a Gaussian's standard deviation of 1.6 meV, which is four spacings of the lower half of the modes. The modes have Bose–Einstein statistics, and the structure is frozen at every temperature. Anharmonicity, the long free paths of sound waves, any electrons' heat and a film's interfaces are left out.", "known_error": "It usually reads low, and it failed its check on films. For about 55 bulk oxide glasses at room temperature, it gave a median 0.8 of the measured value, and 0.65 to 1.1 for eight in ten. About a quarter of those were measured as diffusivities, which we multiplied by our own heat capacities. For 19 oxide and nitride films the median was 0.8 too, but that range was 0.5 to 1.6, and it predicted the changes between one laboratory's films no better than assuming none. In–Zn and In–Ga–Zn oxides read 0.45 to 0.75, and no oxide of Hf or Zr could be checked. Other temperatures are nearly unchecked, and the cold values can be much lower still, as Si₃N₄'s was at 100 K.", "at_300_k_w_per_m_k": 1.01, "along_x_y_and_z_at_300_k_w_per_m_k": [0.992, 1.04, 0.989], "by_temperature_w_per_m_k": {"100 K": 0.369, "150 K": 0.595, "200 K": 0.772, "250 K": 0.905, "300 K": 1.01, "400 K": 1.14, "500 K": 1.23, "600 K": 1.28}}, "dielectric_response": {"method": "Perturbation theory in r²SCAN+rVV10 by our DFT code, on a shifted 2×2×2 mesh, with the ions' part from the harmonic modes at Γ. One soft mode can dominate that part in a cell.", "known_error": "These weren't themselves checked against measurements. In 356 oxide cells both constants were a median 2% above those of a method in VASP, whose static constant erred by about 25% against measured oxides. That one was 1.6 to 1.8 times too high for five of nine films with much La or Zr, and only 0.4 to 0.6 of the four highest measured constants, those of Nb₂O₅, SrTa₂O₆, LaLuO₃ and a bismuth borate.", "electronic_dielectric_constant": 3.76, "static_dielectric_constant": 9.49, "mean_born_charges_e": {"La": 4.03, "N": -2.4, "O": -2.07, "Si": 3.24}}, "run_times": ["r²SCAN+rVV10 relaxation, perturbation theory with a field and Allen–Feldman sums in our DFT code (101 atoms): 340 s on 16 vCPUs (AMD EPYC)."]}